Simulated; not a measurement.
{"title": "Diffusion of Ni through θ-TaN, by Ta vacancies", "series": ["Guests in θ-TaN, on the Ta site", "Ni in conducting nitrides, on a metal's site"], "method": "Plane-wave PAW DFT in our DFT code, in a neutral periodic cell of the ideal crystal, of fixed size, at 0 K, with no zero-point energy or spin–orbit coupling. The learned potential PET-OMat-S 1.0 proposed starting structures, and gives none of the values. r²SCAN relaxed them with quicker settings: a 2×2×2 k-mesh, a smearing of 0.2 eV, coarser grids, larger cores for a host's late metals, and plane waves that fade out around 390 eV. r²SCAN's energies are single points at those structures, on a 6×6×6 mesh (interpolated from a coarser one) with that cutoff at 510 eV and a search for lower electronic and magnetic states, and are extrapolated from a smearing of 0.1 eV to none. PBEsol, RPBE and optB86b-vdW gave single points on the coarse mesh, with spin only where r²SCAN has moments and with those structures stretched to each one's own lattice, and take r²SCAN's correction for the mesh. Tantalum has 13 valence electrons.", "search": "The potential found 14 forms and tried 74 paths between them. r²SCAN then made 13 relaxations, screened the saddles that could matter by single points, and made 11 climbing-image elastic bands, from bent starts. No saddle's vibrations were calculated. The search allows one vacancy, within 5.2 Å of the guest, and at most one host atom on a wrong site, so it leaves out clusters of vacancies. This is diffusion through the perfect lattice, while in a real film grain boundaries are often much faster.", "definitions": "The migration barrier is the highest saddle of the lowest path found on which the guest can travel without end, over the defect's lowest form. The pair has to travel as a whole, so the vacancy must also get round the guest, or leave it and come back. A binding energy is positive where the two attract. The activation energies are the highest saddle over the lone guest on its site, with and without the cost of making the vacancy, and hold at low temperature while few guests are paired. But where a vacancy costs less than the binding energy, most guests on these sites are paired in equilibrium, so the one with equilibrium vacancies counts from the pair, and equals the migration barrier. Clusters aren't allowed for. A guest that prefers another sort of site has to pay that difference too. A removed host atom goes to a reservoir at either of two limits. Each is where the host meets that pure element (body-centred cubic Ta; N₂ gas) or, if that comes first, where the other element's vacancies cost nothing. Each method has its own limits, which are named as in r²SCAN. These are outer bounds, which ignore antisites, the host's other compounds and any that the guest would form. A relaxation volume is by how much the defect would swell the crystal at a fixed shape (which the bulk modulus also assumes), and directions are on the conventional cell's three axes.", "known_errors": "Against measurements, the main method's activation energies with equilibrium vacancies, taken at a pure element's chemical potential or midway between the two and not at these records' narrower limits, were 51% off on average (2.25 eV, and at worst 101% too high, for Mo in MoSi₂) for 10 cases in TiC, ZrC, NbC, NiAl, MoSi₂, TiSi₂, CoSi₂ and TiN, and 9 were too high. That misses our mark for the values. The other functionals erred alike. The cell's size and the search's limits explain a part. The rest, which wasn't tested, is probably that real samples are off stoichiometry, and diffuse by clusters of defects or along boundaries. So diffusion in a real film may be many decades faster. The barrier wasn't checked apart from the other terms. In tests, a final mesh 1.6 times as dense moved 9 barriers by 0.01 eV on average (0.4% of their size, and 0.03 eV at most), and 21 vacancies' formation energies by 0.03 eV on average (1.4% of their size, and 0.13 eV at most). Cells of twice the size moved 14 barriers by 0.09 eV on average (3.0% of their size, and 0.39 eV at most), and 12 vacancies' formation energies by 0.07 eV on average (2.3% of their size, and 0.29 eV at most). VASP in our DFT code's place moved 7 barriers by 0.01 eV on average (0.3% of their size, and 0.02 eV at most), and 4 vacancies' formation energies by 0.01 eV on average (0.3% of their size, and 0.02 eV at most). The search can miss a lower path or form. Of 53 routes that a test searched again, twice as hard and with other potentials, 4 ended with a saddle or a resting form over 0.1 eV lower, and 2 with one that much higher, by up to 23% of the barrier. Binding energies are less sure in proportion. The denser mesh moved 7 of them by 0.03 eV on average (9% of their size, and 0.06 eV at most), and the larger cells moved 10 by 0.04 eV (10%, and 0.14 eV at most).", "doubts": ["Some of these results are doubtful; see the notes after them."], "host": {"name": "θ-TaN", "structure": "WC type", "space_group": "P-6m2 (187)", "r²SCAN lattice constants, Å": [2.936, 2.936, 2.885], "r²SCAN bulk modulus, GPa": 357, "supercell": "128 sites, at least 11.54 Å from their images", "formation energy, eV per atom": {"r²SCAN": -1.33, "PBEsol": -1.33, "RPBE": -0.94, "optB86b-vdW": -1.33}, "r²SCAN mean Bader charges, e": {"Ta": 1.66, "N": -1.66}, "r²SCAN chemical potentials, in eV from the pure elements'": {"Ta-rich": {"Ta": 0.0, "N": -2.65}, "N-rich": {"Ta": -2.65, "N": 0.0}}}, "values": {"migration barrier, eV": {"r²SCAN": 2.9, "PBEsol": 2.97, "RPBE": 2.78, "optB86b-vdW": 2.92}, "vacancy's formation energy, eV": {"against pure Ta": {"r²SCAN": 3.66, "PBEsol": 3.68, "RPBE": 3.01, "optB86b-vdW": 3.66}, "Ta-rich": {"r²SCAN": 3.66, "PBEsol": 3.68, "RPBE": 3.01, "optB86b-vdW": 3.66}, "N-rich": {"r²SCAN": 1.0, "PBEsol": 1.01, "RPBE": 1.12, "optB86b-vdW": 0.99}}, "activation energy with equilibrium vacancies, eV": {"Ta-rich": {"r²SCAN": 5.98, "PBEsol": 6.26, "RPBE": 5.33, "optB86b-vdW": 6.17}, "N-rich": {"r²SCAN": 3.33, "PBEsol": 3.6, "RPBE": 3.44, "optB86b-vdW": 3.5}}, "binding energy of the lowest pair, eV": {"r²SCAN": 0.57, "PBEsol": 0.38, "RPBE": 0.46, "optB86b-vdW": 0.41}, "activation energy at a fixed concentration of vacancies, eV": {"r²SCAN": 2.33, "PBEsol": 2.59, "RPBE": 2.32, "optB86b-vdW": 2.51}, "r²SCAN binding energy of a pair 5.09 Å apart, partly with the quicker settings, eV": -0.11, "the path's highest hop that moves the guest": {"in which": "the guest moves 2.73 Å", "its top over the lowest pair, eV": {"r²SCAN": 1.4, "PBEsol": 1.48, "RPBE": 1.39, "optB86b-vdW": 1.45}}, "directions": "That barrier is for travel within the (0 0 1) plane or any equivalent. A vacancy that goes further than 5.2 Å from the guest wasn't tried, and might open more directions at that barrier.", "migration barrier in all three dimensions (an upper bound), eV": {"r²SCAN": 4.0, "PBEsol": 3.97, "RPBE": 3.72, "optB86b-vdW": 3.99}, "agreement": "r²SCAN, PBEsol, RPBE and optB86b-vdW put the migration barrier from 2.78 to 2.97 eV, a spread of 7% of r²SCAN's value."}, "rates": {"about": "Each is log₁₀ of a rate in s⁻¹, as ν exp(−E/kT) with that functional's energy. ν is 3.3 THz, the frequency in a sine-shaped well of the limiting hop's r²SCAN height, length and mass. That leaves out the entropy and the number of equivalent hops, which can add two or more decades, and an error of 0.1 eV is 0.75 decades at 400 °C.", "one pair's passages over the highest saddle": {"100 °C": {"r²SCAN": -26.7, "PBEsol": -27.5, "RPBE": -25.1, "optB86b-vdW": -26.9}, "400 °C": {"r²SCAN": -9.2, "PBEsol": -9.7, "RPBE": -8.3, "optB86b-vdW": -9.3}, "800 °C": {"r²SCAN": -1.1, "PBEsol": -1.4, "RPBE": -0.5, "optB86b-vdW": -1.2}}}, "the lowest form, in r²SCAN": {"form": "The guest is on a site of Ta, 0.3 Å from its centre. Empty site: Ta (3.0 Å from the guest).", "guest's nearest atoms' distances, Å": {"N": [2.15, 2.15, 2.2, 2.2, 2.55, 2.55], "Ta": [2.62, 2.66]}, "guest's Bader charge, e": 0.55, "guest's Bader volume, Å³": 10.6, "guest's moment, μB": 0.85, "relaxation volume, Å³": -6.6, "atoms around the guest (x y z from it, Å)": "N -0.22 1.57 1.46; N -0.22 1.57 -1.46; N 1.28 -0.99 1.49; N 1.28 -0.99 -1.49; N -1.76 -1.11 1.48; N -1.76 -1.11 -1.48; Ta 2.61 -0.28 0.00; Ta 1.25 2.35 0.00; Ta -0.22 -0.21 2.81; Ta -0.22 -0.21 -2.81; Ta -1.66 2.34 0.00; Ta -3.11 -0.24 0.00; Ta -1.64 -2.74 0.00; N 2.71 1.49 1.43; N 2.71 1.49 -1.43"}, "the highest saddle, in r²SCAN": {"on a hop in which": "an atom of Ta moves 2.7 Å", "that atom's nearest atoms' distances, Å": {"N": [1.93, 1.93, 2.51]}, "guest's nearest atoms' distances, Å": {"N": [2.16, 2.17, 2.17, 2.17, 2.54, 2.55], "Ta": [2.65, 2.65]}, "guest's Bader charge, e": 0.56, "guest's Bader volume, Å³": 10.6, "guest's moment, μB": 0.88, "relaxation volume, Å³": -3.3, "atoms around the guest (x y z from it, Å)": "N -1.22 -1.05 -1.44; N 0.30 1.59 -1.44; N -1.22 -1.05 1.45; N 0.30 1.59 1.45; N 1.72 -0.99 -1.58; N 1.72 -0.99 1.59; Ta -2.64 -0.20 0.00; Ta -1.15 2.39 0.00; Ta 0.29 -0.17 -2.84; Ta 0.29 -0.17 2.85; Ta -1.13 -2.72 0.00; Ta 1.79 2.34 0.00; Ta 2.68 -1.54 0.00; N -2.64 1.52 -1.42; N -2.64 1.52 1.43"}, "path": {"about": "Energies here are r²SCAN's with the quicker settings, over form A, which is the lowest with the final ones. These hops can be repeated without end, and each round advances the guest by 2.54 Å along [1 -1 0] on average.", "forms": {"A": {"energy, eV": 0.0, "form": "The guest is on a site of Ta, 0.3 Å from its centre. Empty site: Ta (3.0 Å from the guest)."}, "B": {"energy, eV": 1.54, "form": "The guest is on a site of Ta, 0.53 Å from its centre. Empty or shared sites: Ta (3.4 Å from the guest), Ta (3.4 Å from the guest). An atom of Ta (2.4 Å from the guest) lies off the sites, 2.08 Å from an atom of N."}}, "hops": [{"from": "A", "to": "B", "in which": "an atom of Ta moves 1.57 Å", "top, eV": 1.89}, {"from": "B", "to": "A", "in which": "an atom of Ta moves 1.57 Å", "top, eV": 1.89}, {"from": "A", "to": "A", "in which": "an atom of Ta moves 2.7 Å", "top, eV": 2.9}, {"from": "A", "to": "A", "in which": "the guest moves 3.07 Å", "top, eV": 1.4}]}, "notes_on_the_results": {"doubts": ["The search stopped with hops still untried that might give a lower path."]}, "run_times": ["r²SCAN relaxation of the perfect supercell, in our DFT code (128 atoms): 56 s on 16 vCPUs (AMD EPYC).", "r²SCAN single points at the full cutoff, on the fine mesh with a search for lower electronic states, and on the coarse mesh, in our DFT code, 9 runs (127 to 128 atoms): 532 to 7,942 s each on 16 vCPUs (AMD EPYC, Intel Xeon).", "single points in PBEsol, RPBE, optB86b-vdW, in our DFT code, 4 runs (127 to 128 atoms): 117 to 27,446 s each on 8 vCPUs (AMD EPYC, Intel Xeon).", "relaxations of a reference crystal or molecule in each functional, in our DFT code, 8 runs (1 to 2 atoms): 5 to 23 s each on 8 vCPUs (AMD EPYC).", "a search for forms and paths with the learned potential PET-OMat-S 1.0, which only proposes structures (127 atoms): 1,196 s on 8 vCPUs (AMD EPYC).", "a stretch of the search for the lowest path, which is many r²SCAN relaxations and elastic bands, in our DFT code, 9 runs (127 atoms): 2 to 6,232 s each on 16 vCPUs (AMD EPYC).", "single points in HSE06, in our DFT code (127 atoms): 221 s on one H100.", "a search for single sites' forms with the learned potential PET-OMat-S 1.0, which only proposes structures, 2 runs (127 to 128 atoms): 116 to 508 s each on 4 vCPUs (AMD EPYC).", "r²SCAN relaxations of one site, in our DFT code, 2 runs (127 to 128 atoms): 99 to 306 s each on 8 vCPUs (AMD EPYC)."]}